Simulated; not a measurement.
{"series": "Core levels after adsorption of SiF4 on hydroxylated amorphous oxides", "what_changes": "the oxide", "about": "These values are gathered from the members' own records, and the series may have further members that aren't given here. A pair of members is compared in the methods that have both. The methods disagree on it if two put it in opposite orders, each by more than any stated margin, and it's otherwise too close to tell if one is within that margin. Signs are counted likewise. A percentage is null where the mean size is within the margin. Agreement between methods doesn't show that they're right.", "quantities": [{"quantity": "Si 2p3/2 binding energy from the clean face's vacuum level, in eV", "methods_and_checks": ["Plane-wave PAW DFT in VASP 6.6.1, as the difference of total energies with and without a core hole, corrected on a surface for the hole's periodic images. Each functional takes the same structure, which r²SCAN+rVV10 in our DFT code relaxed, mostly from a learned potential's proposal. Each element's binding energies are tied to one measured line, so the functionals' agreement on their size shows little, and it's their changes between members that test them. The runs have a frozen core, and on our test molecules r²SCAN's 2p shifts of Al, Si, P and S were on average 6 to 7% larger than all-electron PySCF's, by up to 0.6 eV, and some metals' were off by as large a share or more. A small shift whose initial- and final-state parts nearly cancel can be off by a larger one. A member with unlike atoms of an element gives the sort that its note names. Unless the quantity names an element, that atom can be of another element from one member to the next, as the one that binds comes first. Outside metals each face has its own zero, its vacuum level, so a change of binding energy between faces includes that of their potentials, and spectra wouldn't show it as it stands. Members can differ in their site and coverage, and their own records have the known errors."], "members": [{"member": "amorphous Al₂O₃ with 7.2 OH per nm²", "note": "2p3/2 of Si in SiF4, bonded to 4 F, and to O of the surface; its sort is unchecked against measurements", "r²SCAN": 109.56, "HSE06": 109.63, "PBEsol": 109.18}, {"member": "amorphous InGaZnO₄ with 6.9 OH per nm²", "note": "2p3/2 of Si in SiF4, bonded to 4 F, and to O of the surface; its sort is unchecked against measurements", "r²SCAN": 108.62, "HSE06": 108.73, "PBEsol": 108.26}, {"member": "amorphous HfO₂ with 6.7 OH per nm²", "note": "2p3/2 of Si in SiF4, bonded to 4 F, and to 2 O of the surface; its sort is unchecked against measurements", "r²SCAN": 108.0, "HSE06": 108.07, "PBEsol": 107.65}], "agreement": {"margin": 0.1, "all methods": {"on_each_member's_sign": {"agree": 3, "disagree": 0}, "on_each_pair's_order": {"agree": 3, "disagree": 0}}, "HSE06 against r²SCAN": {"on_each_member's_sign": {"agree": 3, "disagree": 0}, "on_each_pair's_order": {"agree": 3, "disagree": 0}, "mean_difference": 0.0833, "mean_absolute_difference_as_percent_of_the_mean_size": 0.1, "mean_absolute_difference_in_changes_between_members_as_percent_of_their_mean_size": 2.6}, "PBEsol against r²SCAN": {"on_each_member's_sign": {"agree": 3, "disagree": 0}, "on_each_pair's_order": {"agree": 3, "disagree": 0}, "mean_difference": -0.363, "mean_absolute_difference_as_percent_of_the_mean_size": 0.3, "mean_absolute_difference_in_changes_between_members_as_percent_of_their_mean_size": 1.9}}}, {"quantity": "shift from free SiF4's Si bonded to 4 F, in eV", "methods_and_checks": ["Plane-wave PAW DFT in VASP 6.6.1, as the difference of total energies with and without a core hole, corrected on a surface for the hole's periodic images. Each functional takes the same structure, which r²SCAN+rVV10 in our DFT code relaxed, mostly from a learned potential's proposal. Each element's binding energies are tied to one measured line, so the functionals' agreement on their size shows little, and it's their changes between members that test them. The runs have a frozen core, and on our test molecules r²SCAN's 2p shifts of Al, Si, P and S were on average 6 to 7% larger than all-electron PySCF's, by up to 0.6 eV, and some metals' were off by as large a share or more. A small shift whose initial- and final-state parts nearly cancel can be off by a larger one. A member with unlike atoms of an element gives the sort that its note names. Unless the quantity names an element, that atom can be of another element from one member to the next, as the one that binds comes first. Outside metals each face has its own zero, its vacuum level, so a change of binding energy between faces includes that of their potentials, and spectra wouldn't show it as it stands. Members can differ in their site and coverage, and their own records have the known errors."], "members": [{"member": "amorphous Al₂O₃ with 7.2 OH per nm²", "note": "2p3/2 of Si in SiF4, bonded to 4 F, and to O of the surface; counted from free SiF4's Si bonded to 4 F; its sort is unchecked against measurements", "r²SCAN": -2.31, "HSE06": -2.35, "PBEsol": -2.41}, {"member": "amorphous InGaZnO₄ with 6.9 OH per nm²", "note": "2p3/2 of Si in SiF4, bonded to 4 F, and to O of the surface; counted from free SiF4's Si bonded to 4 F; its sort is unchecked against measurements", "r²SCAN": -3.25, "HSE06": -3.25, "PBEsol": -3.34}, {"member": "amorphous HfO₂ with 6.7 OH per nm²", "note": "2p3/2 of Si in SiF4, bonded to 4 F, and to 2 O of the surface; counted from free SiF4's Si bonded to 4 F; its sort is unchecked against measurements", "r²SCAN": -3.88, "HSE06": -3.91, "PBEsol": -3.94}], "agreement": {"margin": 0.1, "all methods": {"on_each_member's_sign": {"agree": 3, "disagree": 0}, "on_each_pair's_order": {"agree": 3, "disagree": 0}}, "HSE06 against r²SCAN": {"on_each_member's_sign": {"agree": 3, "disagree": 0}, "on_each_pair's_order": {"agree": 3, "disagree": 0}, "mean_difference": -0.0233, "mean_absolute_difference_as_percent_of_the_mean_size": 0.7, "mean_absolute_difference_in_changes_between_members_as_percent_of_their_mean_size": 2.5}, "PBEsol against r²SCAN": {"on_each_member's_sign": {"agree": 3, "disagree": 0}, "on_each_pair's_order": {"agree": 3, "disagree": 0}, "mean_difference": -0.0833, "mean_absolute_difference_as_percent_of_the_mean_size": 2.6, "mean_absolute_difference_in_changes_between_members_as_percent_of_their_mean_size": 2.5}}}, {"quantity": "F 1s binding energy from the clean face's vacuum level, in eV", "methods_and_checks": ["Plane-wave PAW DFT in VASP 6.6.1, as the difference of total energies with and without a core hole, corrected on a surface for the hole's periodic images. Each functional takes the same structure, which r²SCAN+rVV10 in our DFT code relaxed, mostly from a learned potential's proposal. Each element's binding energies are tied to one measured line, so the functionals' agreement on their size shows little, and it's their changes between members that test them. The runs have a frozen core, and on our test molecules r²SCAN's 2p shifts of Al, Si, P and S were on average 6 to 7% larger than all-electron PySCF's, by up to 0.6 eV, and some metals' were off by as large a share or more. A small shift whose initial- and final-state parts nearly cancel can be off by a larger one. A member with unlike atoms of an element gives the sort that its note names. Unless the quantity names an element, that atom can be of another element from one member to the next, as the one that binds comes first. Outside metals each face has its own zero, its vacuum level, so a change of binding energy between faces includes that of their potentials, and spectra wouldn't show it as it stands. Members can differ in their site and coverage, and their own records have the known errors."], "members": [{"member": "amorphous Al₂O₃ with 7.2 OH per nm²", "note": "1s of F in SiF4, bonded to Si; the mean of 1 at 691.25 and 3 at 691.16 in r²SCAN; its sort is unchecked against measurements", "r²SCAN": 691.18, "HSE06": 691.1, "PBEsol": 691.09}, {"member": "amorphous InGaZnO₄ with 6.9 OH per nm²", "note": "1s of F in SiF4, bonded to Si, and to In of the surface; its sort is unchecked against measurements", "r²SCAN": 690.39, "HSE06": 690.35, "PBEsol": 690.25}, {"member": "amorphous HfO₂ with 6.7 OH per nm²", "note": "1s of F in SiF4, bonded to Si, and to Hf of the surface; its sort is unchecked against measurements", "r²SCAN": 690.21, "HSE06": 690.15, "PBEsol": 690.14}], "agreement": {"margin": 0.1, "all methods": {"on_each_member's_sign": {"agree": 3, "disagree": 0}, "on_each_pair's_order": {"agree": 3, "disagree": 0}}, "HSE06 against r²SCAN": {"on_each_member's_sign": {"agree": 3, "disagree": 0}, "on_each_pair's_order": {"agree": 3, "disagree": 0}, "mean_difference": -0.06, "mean_absolute_difference_as_percent_of_the_mean_size": 0.0, "mean_absolute_difference_in_changes_between_members_as_percent_of_their_mean_size": 4.1}, "PBEsol against r²SCAN": {"on_each_member's_sign": {"agree": 3, "disagree": 0}, "on_each_pair's_order": {"agree": 3, "disagree": 0}, "mean_difference": -0.1, "mean_absolute_difference_as_percent_of_the_mean_size": 0.0, "mean_absolute_difference_in_changes_between_members_as_percent_of_their_mean_size": 7.2}}}, {"quantity": "shift from free SiF4's F bonded to Si, in eV", "methods_and_checks": ["Plane-wave PAW DFT in VASP 6.6.1, as the difference of total energies with and without a core hole, corrected on a surface for the hole's periodic images. Each functional takes the same structure, which r²SCAN+rVV10 in our DFT code relaxed, mostly from a learned potential's proposal. Each element's binding energies are tied to one measured line, so the functionals' agreement on their size shows little, and it's their changes between members that test them. The runs have a frozen core, and on our test molecules r²SCAN's 2p shifts of Al, Si, P and S were on average 6 to 7% larger than all-electron PySCF's, by up to 0.6 eV, and some metals' were off by as large a share or more. A small shift whose initial- and final-state parts nearly cancel can be off by a larger one. A member with unlike atoms of an element gives the sort that its note names. Unless the quantity names an element, that atom can be of another element from one member to the next, as the one that binds comes first. Outside metals each face has its own zero, its vacuum level, so a change of binding energy between faces includes that of their potentials, and spectra wouldn't show it as it stands. Members can differ in their site and coverage, and their own records have the known errors."], "members": [{"member": "amorphous Al₂O₃ with 7.2 OH per nm²", "note": "1s of F in SiF4, bonded to Si; the mean of 1 at -3.33 and 3 at -3.41 in r²SCAN; counted from free SiF4's F bonded to Si; its sort is unchecked against measurements", "r²SCAN": -3.39, "HSE06": -3.45, "PBEsol": -3.43}, {"member": "amorphous InGaZnO₄ with 6.9 OH per nm²", "note": "1s of F in SiF4, bonded to Si, and to In of the surface; counted from free SiF4's F bonded to Si; its sort is unchecked against measurements", "r²SCAN": -4.18, "HSE06": -4.2, "PBEsol": -4.27}, {"member": "amorphous HfO₂ with 6.7 OH per nm²", "note": "1s of F in SiF4, bonded to Si, and to Hf of the surface; counted from free SiF4's F bonded to Si; its sort is unchecked against measurements", "r²SCAN": -4.36, "HSE06": -4.41, "PBEsol": -4.39}], "agreement": {"margin": 0.1, "all methods": {"on_each_member's_sign": {"agree": 3, "disagree": 0}, "on_each_pair's_order": {"agree": 3, "disagree": 0}}, "HSE06 against r²SCAN": {"on_each_member's_sign": {"agree": 3, "disagree": 0}, "on_each_pair's_order": {"agree": 3, "disagree": 0}, "mean_difference": -0.0433, "mean_absolute_difference_as_percent_of_the_mean_size": 1.1, "mean_absolute_difference_in_changes_between_members_as_percent_of_their_mean_size": 4.1}, "PBEsol against r²SCAN": {"on_each_member's_sign": {"agree": 3, "disagree": 0}, "on_each_pair's_order": {"agree": 3, "disagree": 0}, "mean_difference": -0.0533, "mean_absolute_difference_as_percent_of_the_mean_size": 1.3, "mean_absolute_difference_in_changes_between_members_as_percent_of_their_mean_size": 6.2}}}, {"quantity": "shift from the substrate's own line, of a surface atom that the species has changed, in eV", "methods_and_checks": ["Plane-wave PAW DFT in VASP 6.6.1, as the difference of total energies with and without a core hole, corrected on a surface for the hole's periodic images. Each functional takes the same structure, which r²SCAN+rVV10 in our DFT code relaxed, mostly from a learned potential's proposal. Each element's binding energies are tied to one measured line, so the functionals' agreement on their size shows little, and it's their changes between members that test them. The runs have a frozen core, and on our test molecules r²SCAN's 2p shifts of Al, Si, P and S were on average 6 to 7% larger than all-electron PySCF's, by up to 0.6 eV, and some metals' were off by as large a share or more. A small shift whose initial- and final-state parts nearly cancel can be off by a larger one. A member with unlike atoms of an element gives the sort that its note names. Unless the quantity names an element, that atom can be of another element from one member to the next, as the one that binds comes first. Outside metals each face has its own zero, its vacuum level, so a change of binding energy between faces includes that of their potentials, and spectra wouldn't show it as it stands. Members can differ in their site and coverage, and their own records have the known errors."], "members": [{"member": "amorphous Al₂O₃ with 7.2 OH per nm²", "note": "1s of surface O bonded to H and Al, and to Si of the species; its sort is unchecked against measurements", "r²SCAN": 3.42, "HSE06": 3.44, "PBEsol": 3.27}, {"member": "amorphous InGaZnO₄ with 6.9 OH per nm²", "note": "3d5/2 of surface In bonded to 4 O, and to F of the species; its sort is unchecked against measurements", "r²SCAN": 1.12, "HSE06": 1.17, "PBEsol": 1.05}, {"member": "amorphous HfO₂ with 6.7 OH per nm²", "note": "4f7/2 of surface Hf bonded to 6 O, and to F of the species; its sort is unchecked against measurements", "r²SCAN": 0.72, "HSE06": 0.77, "PBEsol": 0.67}], "agreement": {"margin": 0.1, "all methods": {"on_each_member's_sign": {"agree": 3, "disagree": 0}, "on_each_pair's_order": {"agree": 3, "disagree": 0}}, "HSE06 against r²SCAN": {"on_each_member's_sign": {"agree": 3, "disagree": 0}, "on_each_pair's_order": {"agree": 3, "disagree": 0}, "mean_difference": 0.04, "mean_absolute_difference_as_percent_of_the_mean_size": 2.3, "mean_absolute_difference_in_changes_between_members_as_percent_of_their_mean_size": 1.1}, "PBEsol against r²SCAN": {"on_each_member's_sign": {"agree": 3, "disagree": 0}, "on_each_pair's_order": {"agree": 3, "disagree": 0}, "mean_difference": -0.09, "mean_absolute_difference_as_percent_of_the_mean_size": 5.1, "mean_absolute_difference_in_changes_between_members_as_percent_of_their_mean_size": 3.7}}}]}